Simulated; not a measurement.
{"formula": "TiNbAu", "space_group": "P2_1/m", "property": "magnetic ground state among collinear orders", "method": {"name": "r²SCAN", "program": "dft", "known_error": "On metals with no moment on V to Ni or in an f shell in our tests, it told rightly whether a magnet has a net moment or is an antiferromagnet in 4 of 7, gave moments to 7 of 18 that have no magnetic order, and made weak magnets' moments several times too large. Its competing phases and elements may have used any of our builds. Put on one zero, their energies agreed within 0.13 meV per atom in nine of ten, but about one magnetic run in fifty ended in another state."}, "notes": ["The moments are spins alone, and a site's is that within a sphere whose radius is about 0.4 of its atom's shortest bond.", "The values with spin–orbit coupling rest on a further run, with no atom moved and the spins started along c. All the others leave it out.", "r²SCAN can give a metal moments that are too large, or that the real one lacks, and can choose the wrong order."], "caution": "Some of these results are doubtful; see the notes after them.", "structure": {"cell": {"a": 2.85, "b": 4.628, "c": 7.898, "beta": 96.22}, "sites": [["Ti", "2e", 0.0137, 0.25, 0.2275], ["Nb", "2e", 0.6732, 0.25, 0.5667], ["Au", "2e", 0.4368, 0.25, 0.8994]], "relaxed_in": "r²SCAN", "starting_structure": "a calculated one from the Alexandria database"}, "values": {"magnetic_order": "antiferromagnetic", "kind_of_order_is_decided_in_this_method": false, "net_moment_μB_per_formula_unit": 0.0, "site_moments_μB": {"Ti": [0.56, -0.56], "Nb": [0.07, -0.07]}, "with_spin_orbit": {"sizes_of_spin_moments_μB": {"Ti": 0.54}}, "without_it_on_the_same_k_points": {"sizes_of_spin_moments_μB": {"Ti": 0.56}}, "list_of_orders": [{"order": "the ground state's order (spins opposed in none of the Ti–Ti pairs at 2.85 Å, all at 4.27 Å and none at 4.90 Å)", "energy_meV_per_magnetic_atom": -1.9}, {"order": "parallel spins", "energy_meV_per_magnetic_atom": 0}, {"order": "spins opposed in none of the Ti–Ti pairs at 2.85 Å, half at 4.27 Å and half at 4.90 Å", "energy_meV_per_magnetic_atom": 2.6}, {"order": "spins opposed in none of the Ti–Ti pairs at 2.85 Å, all at 4.27 Å and all at 4.90 Å", "energy_meV_per_magnetic_atom": 5.9}]}, "ground_state": {"method": "r²SCAN", "program": "dft", "energy_above_hull_meV_per_atom": 73}, "notes_on_the_results": {"notes": ["By their coarse meshes of k-points, the list's energies can be several meV off.", "Another structure of this formula, one built by analogy with a form of TiNbAg, in space group P4/nmm, lies 65 meV per atom below the crystal.", "The magnetic order is undecided, since the lowest states are too close to rank with confidence. One of them has a net moment of 0.5 μB per formula unit, and the values are for another. Spins are parallel out to 2.85 Å, and opposed in all of the Ti–Ti pairs at 4.27 Å and in none at 4.63 Å. The spins form (001) layers 3.6 to 4.3 Å apart, two up and two down.", "This is the lowest state found from 12 collinear starts. The list's distances and energies, per Ti, are from rougher runs with fewer k-points, on the structure relaxed from parallel spins. With the full k-points, and relaxed only where that promised a gain, this state lies 2.4 meV per Ti below parallel spins. Relaxing this order promised next to no gain, so its structure is the one to which the parallel start relaxed. The list leaves out further states, from +7.3 up."]}}